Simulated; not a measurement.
{"formula": "FrNaCdS2", "space_group": "I-4m2", "property": "spin–orbit splittings at the band edges", "method": {"name": "r²SCAN with spin–orbit coupling", "program": "dft", "known_error": "In our tests on 11 semiconductors with no atom heavier than tellurium, r²SCAN's split-off energies were typically 5% under the measured ones (in Carrier and Wei, arXiv:cond-mat/0403409), while its gaps are usually too narrow, and its spin splittings have had only one test against measurement (Sakano et al., arXiv:1205.3005)."}, "notes": ["The bands, and so the gap, were made self-consistent with spin–orbit coupling, with no atom moved.", "The remaining notes are on the crystal's structure and ground state.", "Nearly all the compounds of Fr from which the hull is built are copies of like elements' compounds, so a missing competing phase is likelier than usual.", "The gap in r²SCAN+rVV10 is typically 20 to 30% too narrow, by our tests."], "structure": {"cell": {"a": 4.42, "c": 14.302}, "sites": [["Fr", "2a", 0, 0, 0], ["Na", "2c", 0, 0.5, 0.25], ["Cd", "2d", 0, 0.5, 0.75], ["S", "4e", 0, 0, 0.3506]], "relaxed_in": "r²SCAN+rVV10", "starting_structure": "a guess, made by putting other elements into another crystal's structure, with its cell estimated from like compounds, by learned potentials and a fit to DFT's volumes"}, "values": {"r²SCAN_gap_without_the_coupling_eV": 2.1, "r²SCAN_gap_with_the_coupling_eV": 2.07, "valence_top_at": "Γ", "conduction_bottom_at": "Γ", "valence_split_off_energy_eV": 0.16, "valence_spin_splitting_meV": 1, "valence_spin_splitting_coefficient_α_eV_Å": 0.05, "conduction_spin_splitting_meV": 0, "conduction_spin_splitting_coefficient_α_eV_Å": "under 0.05"}, "ground_state": {"method": "r²SCAN+rVV10", "program": "dft", "energy_above_hull_meV_per_atom": 0, "magnetic_order": "none"}, "notes_on_the_results": {"notes": ["Without the coupling, the valence edge at Γ has three levels within 154 meV. With it, the second pair of levels there lies 127 meV lower than the first, and the third 260 meV lower. That fits one threefold level which the crystal field has split, with a split-off energy of 163 meV, though the levels' orbitals weren't examined.", "Without the coupling, the conduction edge isn't a threefold level that lies clear of the other bands, so it gets no split-off energy.", "Spins at the valence edge: the band's two branches lie 1.1 meV apart. The edge lies 0.010 Å⁻¹ from Γ, where time reversal makes them meet, and under 1 meV higher than the band there. Near Γ they part by 2αk, with a linear coefficient α of 0.05 eV Å across [0 0 1] and next to nothing along it. The spins turn the opposite way to k as k goes round the point, in Dresselhaus's pattern. Their component along any one axis makes up at most 50% of their squared length, with each direction of k weighted by its splitting squared. Rashba's pattern makes up 0% of the spins' squared length, with the same weights.", "Spins at the conduction edge: the band's two branches lie within 1 meV of each other. Near Γ they have no splitting that is linear in k, or one with a coefficient under 0.05 eV Å. The fit gives about 0.005, which is too small to be resolved here."]}, "run_times": {"this_property": ["r²SCAN single point, 2 runs (5 atoms): 6 s (75 k-points) and 7 s (288 k-points) on 4 vCPUs (Intel Xeon).", "r²SCAN single point with band energies, 2 runs (5 atoms, 75 k-points): 9 s (bands at 3 k-points) and 21 s (bands at 54 k-points) on 4 vCPUs (Intel Xeon).", "r²SCAN+SOC single point with band energies (5 atoms, 75 k-points, with a search for the band edges over many further k-points): 19 s on 16 vCPUs (AMD EPYC).", "Together these used 7.9 vCPU-minutes."]}}